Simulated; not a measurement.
{"formula": "Na3Pm2BiSe6", "space_group": "C2/m", "property": "relaxed structure and formation energy", "method": {"name": "r²SCAN+rVV10", "program": "Our DFT code, and our DFT code for spin–orbit coupling"}, "notes": ["A learned potential took the relaxation's first steps, and DFT finished it. No distortion of lower symmetry was looked for, except any that an order of spins or orbitals brings, so the crystal may be unstable against one.", "The values with spin–orbit coupling rest on a further run, with no atom moved. All the others leave it out. In our tests on four compounds of Pb, formation energies lay 0.12 eV per atom below measured enthalpies on average without the coupling, and 0.03 below with it.", "The hull is built from a list of measured and predicted phases of these elements, in the same method. Most of those were relaxed by a learned potential and then loosely by DFT, which in a few left the potential's cell as it was.", "The density takes Pm's mass number as 145.", "A label such as Na1 counts that element's sites, in the structure's order.", "The formation energy is relative to bcc Na, double hcp Pm, rhombohedral Bi and trigonal Se.", "Our list of phases has no other structure of this formula, so none was compared.", "Pm is calculated as trivalent, with its 4f electrons held in the core, so their moment and levels are left out. Its PAW file is pslibrary's, regenerated with an added f projector that was set by agreement with VASP.", "Promethium has no stable isotope, so this crystal is radioactive.", "Without spin–orbit coupling, the gap in r²SCAN+rVV10 of a compound of Pb, Bi or Po can be far wider than the real one, as it is in PbTe and Bi₂Te₃.", "With spin–orbit coupling a gap in r²SCAN+rVV10 is usually too narrow, so it needn't be nearer the real one than the gap without."], "structure": {"cell": {"a": 7.292, "b": 12.629, "c": 7.31, "beta": 109.39}, "sites": [["Na", "2a", 0, 0, 0], ["Na", "4g", 0, 0.3365, 0], ["Pm", "4h", 0, 0.167, 0.5], ["Bi", "2d", 0, 0.5, 0.5], ["Se", "4i", 0.2459, 0, 0.739], ["Se", "8j", 0.2468, 0.3333, 0.7403]], "relaxed_in": "r²SCAN+rVV10", "before_relaxation": {"source": "a calculated one from the Alexandria database", "space_group": "C2/m", "cell": {"a": 7.366, "b": 12.756, "c": 7.451, "beta": 109.22}, "sites": [["Na", "2a", 0, 0, 0], ["Na", "4g", 0, 0.337, 0], ["Pm", "4h", 0, 0.1671, 0.5], ["Bi", "2d", 0, 0.5, 0.5], ["Se", "4i", 0.244, 0, 0.7349], ["Se", "8j", 0.2459, 0.333, 0.7362]]}}, "values": {"formation_energy_eV_per_atom": -1.598, "energy_above_hull_meV_per_atom": 1, "band_gap_eV": 2.62, "gap_is_direct": false, "least_direct_gap_eV": 2.87, "density_g_per_cm3": 5.45, "volume_Å3_per_atom": 26.46, "magnetic_order_without_4f_moments": "none", "formation_energy_with_spin_orbit_eV_per_atom": -1.571, "band_gap_with_spin_orbit_eV": 2.22, "least_direct_gap_with_spin_orbit_eV": 2.3, "dimensions_of_bonding": 3, "is_polar": false, "nearest_neighbours_Å": {"Bi–Se": 2.94, "Pm–Se": 2.94, "Na–Se": 3.0}, "neighbours": {"Na1": "6 Se at 3.02 Å [NaSe₆ octahedron]", "Na2": "6 Se (2 at 3.00, 2 at 3.02 and 2 at 3.05 Å) [NaSe₆ octahedron]", "Pm": "6 Se at 2.94 Å [PmSe₆ octahedron]", "Bi": "6 Se at 2.94 Å [BiSe₆ octahedron]", "Se1": "2 Pm at 2.94 Å, 1 Bi at 2.94 Å and 3 Na (2 at 3.00 and 1 at 3.02 Å)", "Se2": "2 Pm at 2.94 Å, 1 Bi at 2.94 Å and 3 Na (2 at 3.02 and 1 at 3.05 Å)"}, "lowest_mixture_of_other_formulas": [{"formula": "NaPmSe2", "space_group": "R-3m", "share_of_atoms": 0.667, "formation_energy_eV_per_atom": -1.969, "structure_is_by_analogy": true}, {"formula": "NaBiSe2", "space_group": "R-3m", "share_of_atoms": 0.333, "formation_energy_eV_per_atom": -0.859, "structure_is_from": "the Materials Project"}], "energy_above_that_mixture_meV_per_atom": 1}, "notes_on_the_results": {"notes": ["Through its 6 Se, each Na shares edges with 6 Na, 4 Pm and 2 Bi, and corners with 4 Pm and 2 Bi. Through its 6 Se, Pm shares edges with 6 Na, 3 Pm and 3 Bi, and corners with 6 Na. Through its 6 Se, Bi shares edges with 6 Na and 6 Pm, and corners with 6 Na.", "Formation energies here have false steps from one lanthanide to the next. The energy above the hull mostly cancels these steps. These calculations overstate the lanthanides' contraction. In our r²SCAN tests against measured cells, insulators' volumes were typically 2% too large with Pr or Nd and 1 to 2% too small with Dy to Tm, against 0.5% too large with Y, La or Lu.", "No moments survive from a start with parallel spins.", "The band gap is indirect, from a point near k = (0.19, 0.28, 0.1) to the zone-boundary point k = (0, 1, 0). The least direct gap lies at a point near k = (0, 0.8, 0). Here k is in the reciprocal axes of the conventional cell.", "The earlier builds can't add it with PAW files that hold 4f electrons in the core. The two runs' gaps are 2.22 eV with the coupling and 2.62 eV without it, and the gap that is given adds that change to the ground state's own."], "on_the_method": {"known_error": "On compounds with a large volume per atom in our tests, it missed measured formation enthalpies by 0.06 eV per atom and volumes by 1.7% on average. Its competing phases and elements may have used any of our builds. Put on one zero, their energies agreed within 0.13 meV per atom in nine of ten, but about one magnetic run in fifty ended in another state."}}, "run_times": {"relaxation_and_ground_state": ["The learned potential PET-OMat, first guess at the structure, which DFT may not use (12 atoms): 12 s on 4 vCPUs (AMD EPYC).", "Our DFT code, r²SCAN+rVV10 single point (12 atoms, 30 k-points, spin-polarised): 23 s on 4 vCPUs (Intel Xeon).", "Our DFT code, r²SCAN+rVV10 single point (12 atoms, 5×5×5 k-mesh): 13 s on 16 vCPUs (Intel Xeon).", "Our DFT code, r²SCAN+rVV10 relaxation (12 atoms, 30 k-points, 6 steps): 17 s on 16 vCPUs (Intel Xeon).", "Our DFT code, r²SCAN+rVV10 single point with band energies, 2 runs (12 atoms, 32 k-points): 14 s (bands at 64 k-points) and 21 s (bands at 80 k-points) on 16 vCPUs (Intel Xeon).", "Our DFT code, r²SCAN+rVV10 single point with band energies (12 atoms, 32 k-points, bands at 17 k-points): 24 s on 4 vCPUs (Intel Xeon).", "Our DFT code, r²SCAN+rVV10 single point with band energies (12 atoms, 3×3×3 k-mesh, bands at 13 k-points): 28 s on 4 vCPUs (Intel Xeon).", "Our DFT code, r²SCAN+rVV10+SOC single point with band energies (12 atoms, 3×3×3 k-mesh, bands at 13 k-points, with a search for the band edges over many further k-points): 2.2 min on 4 vCPUs (Intel Xeon).", "Together these used 32 vCPU-minutes."]}}